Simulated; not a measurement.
{"material": "amorphous SiO₂/largely crystalline HfO₂ with an oxide layer of 75% Mo and 25% Pa", "family": "dipole layers between amorphous silica and largely crystalline hafnia", "design": {"dopant": "Pa", "codopant": "Mo", "share": 75}, "added_cations_1e14_per_cm2": {"Mo": 5.44, "Pa": 1.81}, "method": "Learned potentials made this structure. NEP89 quenched the two films, and PET-MAD relaxed them, and then, with every mass set to 25 u, melted the middle of the stack at 5000 K, held it at 3200 K for 4.5 ps, cooled it to 1400 K in 9 ps and then to 100 K, and relaxed it. r²SCAN at 500 eV (PAW, Γ point, dipole correction) then relaxed it for up to 12 steps, towards 0.12 eV/Å. Atoms tagged 0 stayed where the potentials put them, and those tagged 2 moved as one body. The undoped stacks' and crystalline oxides' values were calculated beforehand in the DFT code, with the same PAW files. A threshold shift is the vacuum step of a blank, which is the same stack with a layer of HfO₂, less this stack's.", "check_against_measurements": "This method missed its check: for six elements, differences between mean shifts were 0.32 V off, where 0.25 was allowed and predicting no change gives 0.44. That supports a large change's direction, and not its size. The other quantities are unchecked. No measured shift was compared for Mo. No measured shift was compared for Pa.", "limits": "There is no silicon channel, gate metal or fixed charge, and the layer was put at the interface by hand. The potentials have no explicit long-range electrostatics. PET-MAD's energies favour large dipoles more than r²SCAN's do, so it probably exaggerates differences between layers. The slab's free faces can set its gap. The melt's height is fixed by an assumed volume for each oxide, which the added thickness mostly repeats.", "note": "This is one small glass. Its step scatters from glass to glass by 0.6 to 1.2 V, depending on the layer, so only the mean of many is a prediction. A state's shares are as the DFT code divides it among the atoms, and another division would give other shares.", "zero_of_the_shifts": "The blank only adds HfO₂ to HfO₂, which should shift nothing, yet its vacuum step lies 0.26 ± 0.05 V from that of the stack with no layer, for an unknown cause. So the zero of these shifts is unsure by about that much, and those from the blank were mostly more negative than the measured ones. This layer's mean shift is negative from the blank and positive from the stack with no layer, so the calculation doesn't show which way it moves a threshold.", "threshold_shift_of_all_cells_V": {"mean": -0.238, "standard_error": 0.08, "cells": 124, "mean_from_the_stack_with_no_layer": 0.026}, "r2SCAN": {"vacuum_step_hafnia_less_silica_eV": -1.667, "slab_gap_eV": 2.401, "highest_filled_state_shares": {"Si": 0.0, "O": 0.95, "Hf": 0.05, "Mo": 0.0, "Pa": 0.0}, "lowest_empty_state_shares": {"Si": 0.0, "O": 0.37, "Hf": 0.04, "Mo": 0.59, "Pa": 0.0}, "threshold_shift_V": -0.266, "largest_force_left_eV_per_angstrom": 0.116, "dopants": {"Mo": {"effective_coordination_number": 4.28, "oxygen_bond_angstrom": 1.804, "share_of_its_oxygens_on_Si": 0.04, "share_of_its_oxygens_on_Hf": 0.63}, "Pa": {"effective_coordination_number": 3.46, "oxygen_bond_angstrom": 2.033, "share_of_its_oxygens_on_Si": 0.43, "share_of_its_oxygens_on_Hf": 0.0}}, "Si_O_Si_bridges": 46, "oxygens_on_one_Si": 4, "O_O_bonds": 0}, "structure_from_the_learned_potentials": {"cell_angstrom": [10.5, 10.5, 31.0], "elements": "Si O O O O Si Si O O O Si O Si O O Si Si O Si Si O O O O O O O Si O O Si O O O O O O O Si O Si Si O O Si O Si O O O O Si O O O O Si O O O Si O O Si O O Si O O Si Si Si O Hf Hf O O O O O O O O Hf O Hf O O O O O Hf O Hf O Hf O O O O O Hf Hf O O Hf Hf O O O O O Hf Hf O O O O Hf Hf O O O O Hf Hf O O O O Hf Hf O O Hf Hf O Hf Hf O O O Hf O Mo O Mo O Mo Pa Pa O O O O O O O O Mo O O O O O Mo O O O O O O Mo O O", "tags": "0000010110110111001010101011001011000011011001010110110111100001101001002212221211111122212121211221211122121112221111221221121112222221122122111111111111111111111111111111111", "positions_angstrom": [[2.89, 8.423, 6.038], [7.888, 6.806, 6.386], [8.286, 2.009, 7.365], [9.665, 8.575, 5.89], [4.387, 8.602, 5.463], [9.605, 1.258, 12.751], [6.776, 9.222, 8.92], [4.05, 3.279, 10.026], [0.175, 5.459, 12.801], [8.072, 8.752, 8.056], [0.634, 9.388, 12.412], [0.348, 5.267, 10.249], [1.938, 3.24, 7.105], [7.042, 10.301, 10.114], [8.59, 6.244, 13.976], [9.252, 5.481, 10.15], [1.843, 8.073, 8.579], [3.144, 2.26, 6.626], [9.543, 6.682, 12.739], [1.388, 6.0, 6.58], [6.222, 2.881, 10.978], [4.971, 0.527, 5.873], [2.32, 8.181, 10.078], [1.742, 9.541, 5.681], [8.373, 4.284, 10.789], [8.966, 5.626, 8.575], [8.949, 6.71, 11.198], [6.934, 4.252, 11.551], [0.643, 9.047, 8.038], [0.4, 2.81, 6.801], [0.47, 0.929, 10.292], [2.182, 4.626, 6.342], [4.49, 7.776, 11.633], [7.077, 3.993, 13.15], [7.006, 9.18, 5.628], [5.868, 2.868, 6.317], [1.496, 6.551, 8.112], [10.315, 5.756, 6.283], [2.889, 7.759, 11.532], [6.275, 7.844, 9.679], [8.16, 8.385, 6.462], [7.024, 10.085, 11.767], [8.225, 0.39, 12.487], [10.125, 0.452, 6.41], [8.85, 5.644, 6.951], [2.032, 1.41, 10.256], [0.329, 9.528, 6.5], [2.413, 6.241, 11.766], [4.987, 1.571, 8.377], [0.376, 9.896, 10.856], [10.265, 6.279, 19.806], [9.874, 1.693, 7.382], [2.177, 8.847, 12.521], [6.95, 8.467, 12.065], [2.157, 7.042, 5.603], [6.238, 5.762, 11.381], [6.022, 7.382, 11.209], [1.938, 3.716, 11.45], [10.201, 8.151, 12.89], [5.635, 9.435, 7.793], [4.702, 1.822, 6.784], [6.578, 3.609, 8.679], [3.113, 8.473, 7.655], [1.238, 5.156, 11.597], [10.187, 7.537, 15.859], [1.97, 3.516, 8.69], [2.485, 2.968, 10.118], [10.328, 1.296, 8.867], [8.047, 4.34, 6.487], [5.47, 2.742, 9.513], [7.188, 3.207, 7.209], [5.518, 9.542, 6.18], [3.486, 2.107, 23.709], [10.485, 0.637, 25.102], [1.474, 7.447, 19.897], [6.981, 2.107, 23.714], [5.23, 4.594, 25.479], [5.236, 7.035, 25.53], [8.113, 1.793, 15.517], [5.237, 9.844, 25.476], [6.986, 3.775, 19.846], [3.859, 10.405, 17.103], [3.438, 1.519, 20.214], [3.412, 10.299, 21.44], [1.213, 10.247, 16.048], [10.427, 4.906, 21.368], [10.482, 4.635, 23.522], [10.48, 7.358, 23.717], [10.491, 9.886, 23.518], [6.883, 6.412, 19.768], [1.738, 9.841, 25.473], [8.649, 7.49, 20.209], [3.483, 4.635, 23.524], [3.477, 5.077, 21.342], [10.483, 2.109, 23.716], [5.143, 7.713, 20.066], [1.767, 8.758, 21.678], [3.484, 7.356, 23.72], [8.731, 4.594, 25.478], [8.628, 8.714, 21.906], [6.988, 7.354, 23.711], [1.439, 2.147, 20.174], [10.414, 10.041, 21.436], [1.634, 6.037, 21.474], [1.738, 1.783, 25.526], [3.486, 0.637, 25.101], [6.893, 5.018, 21.451], [8.73, 7.039, 25.537], [8.5, 0.676, 21.776], [10.276, 8.731, 19.979], [8.694, 3.472, 21.879], [3.49, 9.881, 23.519], [6.984, 5.888, 25.106], [8.732, 3.224, 24.004], [5.25, 3.516, 21.881], [8.531, 7.975, 18.038], [4.28, 5.204, 16.792], [1.763, 9.073, 18.503], [6.982, 0.639, 25.105], [8.733, 8.474, 24.002], [2.158, 6.248, 15.114], [1.731, 4.591, 25.478], [8.738, 9.847, 25.47], [5.468, 8.764, 21.913], [5.433, 9.227, 16.711], [1.733, 8.472, 24.002], [1.577, 0.756, 21.646], [1.664, 1.576, 18.188], [4.186, 4.142, 19.631], [5.231, 1.787, 25.532], [5.233, 3.226, 24.004], [5.236, 8.472, 24.003], [1.727, 7.033, 25.532], [6.984, 9.884, 23.521], [10.479, 5.887, 25.108], [5.238, 2.366, 20.178], [1.816, 3.535, 21.709], [1.734, 3.225, 24.002], [3.481, 5.886, 25.109], [3.995, 9.338, 19.878], [8.732, 1.787, 25.531], [6.985, 4.632, 23.523], [8.658, 2.286, 20.229], [5.188, 6.134, 21.63], [6.907, 10.221, 21.436], [5.377, 7.742, 17.95], [2.089, 10.47, 17.469], [0.205, 0.177, 13.304], [4.715, 0.267, 13.989], [8.445, 4.034, 14.741], [5.626, 4.833, 17.948], [3.422, 6.684, 19.9], [10.38, 3.519, 19.903], [7.656, 5.931, 16.535], [6.713, 0.124, 17.38], [8.416, 2.243, 18.126], [5.344, 0.733, 21.755], [9.523, 2.604, 13.63], [10.342, 4.684, 15.953], [0.907, 6.133, 16.228], [5.623, 0.2, 12.348], [1.516, 6.404, 17.851], [4.638, 9.14, 14.799], [5.58, 2.523, 18.05], [6.802, 3.692, 16.258], [8.396, 7.506, 16.378], [8.657, 6.028, 21.672], [3.198, 0.952, 13.745], [7.243, 8.614, 15.649], [10.223, 1.001, 20.018], [5.568, 1.198, 15.178], [7.028, 9.112, 20.023], [7.139, 1.847, 16.99], [10.108, 1.819, 11.32], [6.916, 1.136, 20.04]]}, "structure_after_r2SCAN": {"cell_angstrom": [10.5, 10.5, 31.0], "elements": "Si O O O O Si Si O O O Si O Si O O Si Si O Si Si O O O O O O O Si O O Si O O O O O O O Si O Si Si O O Si O Si O O O O Si O O O O Si O O O Si O O Si O O Si O O Si Si Si O Hf Hf O O O O O O O O Hf O Hf O O O O O Hf O Hf O Hf O O O O O Hf Hf O O Hf Hf O O O O O Hf Hf O O O O Hf Hf O O O O Hf Hf O O O O Hf Hf O O Hf Hf O Hf Hf O O O Hf O Mo O Mo O Mo Pa Pa O O O O O O O O Mo O O O O O Mo O O O O O O Mo O O", "tags": "0000010110110111001010101011001011000011011001010110110111100001101001002212221211111122212121211221211122121112221111221221121112222221122122111111111111111111111111111111111", "positions_angstrom": [[2.89, 8.423, 6.038], [7.888, 6.806, 6.386], [8.286, 2.009, 7.365], [9.665, 8.575, 5.89], [4.387, 8.602, 5.463], [9.576, 1.237, 12.727], [6.776, 9.222, 8.92], [4.047, 3.287, 10.026], [0.107, 5.429, 12.812], [8.072, 8.752, 8.056], [0.64, 9.392, 12.394], [0.344, 5.306, 10.265], [1.938, 3.24, 7.105], [7.055, 10.307, 10.098], [8.581, 6.33, 14.025], [9.248, 5.489, 10.147], [1.843, 8.073, 8.579], [3.144, 2.26, 6.626], [9.523, 6.693, 12.747], [1.388, 6.0, 6.58], [6.217, 2.878, 10.969], [4.971, 0.527, 5.873], [2.307, 8.155, 10.083], [1.742, 9.541, 5.681], [8.376, 4.267, 10.744], [8.966, 5.626, 8.575], [8.904, 6.694, 11.216], [6.937, 4.258, 11.499], [0.643, 9.047, 8.038], [0.4, 2.81, 6.801], [0.471, 0.931, 10.285], [2.182, 4.626, 6.342], [4.472, 7.74, 11.621], [7.133, 4.039, 13.098], [7.006, 9.18, 5.628], [5.868, 2.868, 6.317], [1.496, 6.551, 8.112], [10.315, 5.756, 6.283], [2.871, 7.752, 11.54], [6.265, 7.847, 9.671], [8.16, 8.385, 6.462], [7.0, 10.086, 11.739], [8.195, 0.375, 12.478], [10.125, 0.452, 6.41], [8.85, 5.644, 6.951], [2.031, 1.419, 10.268], [0.329, 9.528, 6.5], [2.356, 6.26, 11.83], [4.987, 1.571, 8.377], [0.384, 9.894, 10.837], [10.136, 6.343, 19.572], [9.874, 1.693, 7.382], [2.185, 8.868, 12.517], [6.917, 8.475, 12.058], [2.157, 7.042, 5.603], [6.232, 5.757, 11.336], [6.005, 7.379, 11.193], [1.925, 3.729, 11.453], [10.22, 8.141, 12.85], [5.635, 9.435, 7.793], [4.702, 1.822, 6.784], [6.578, 3.609, 8.679], [3.113, 8.473, 7.655], [1.208, 5.158, 11.624], [10.219, 7.48, 15.821], [1.97, 3.516, 8.69], [2.478, 2.978, 10.122], [10.328, 1.296, 8.867], [8.047, 4.34, 6.487], [5.463, 2.745, 9.503], [7.188, 3.207, 7.209], [5.518, 9.542, 6.18], [3.329, 2.194, 23.48], [10.328, 0.724, 24.873], [1.349, 7.5, 19.716], [6.824, 2.193, 23.484], [5.074, 4.681, 25.25], [5.079, 7.122, 25.3], [8.001, 1.769, 15.366], [5.08, 9.93, 25.246], [6.855, 3.822, 19.611], [3.832, 10.299, 16.961], [3.314, 1.579, 20.01], [3.283, 10.353, 21.217], [1.297, 10.263, 15.736], [10.291, 4.972, 21.132], [10.325, 4.722, 23.293], [10.323, 7.445, 23.487], [10.334, 9.973, 23.288], [6.744, 6.453, 19.557], [1.581, 9.928, 25.244], [8.514, 7.557, 19.963], [3.326, 4.722, 23.294], [3.346, 5.119, 21.107], [10.326, 2.196, 23.486], [4.989, 7.753, 19.88], [1.614, 8.817, 21.473], [3.327, 7.443, 23.49], [8.574, 4.681, 25.248], [8.441, 8.816, 21.658], [6.831, 7.441, 23.481], [1.309, 2.181, 19.929], [10.255, 10.121, 21.211], [1.49, 6.087, 21.28], [1.581, 1.869, 25.296], [3.329, 0.723, 24.871], [6.765, 5.084, 21.222], [8.573, 7.126, 25.308], [8.373, 0.762, 21.565], [10.149, 8.798, 19.768], [8.53, 3.563, 21.649], [3.333, 9.968, 23.289], [6.827, 5.975, 24.877], [8.575, 3.311, 23.775], [5.108, 3.591, 21.653], [8.425, 7.971, 17.78], [4.329, 5.184, 16.473], [1.587, 8.87, 18.105], [6.826, 0.726, 24.875], [8.576, 8.561, 23.772], [2.112, 6.091, 15.021], [1.574, 4.678, 25.248], [8.581, 9.934, 25.24], [5.277, 8.868, 21.68], [5.378, 9.113, 16.495], [1.576, 8.559, 23.772], [1.436, 0.815, 21.41], [1.577, 1.417, 18.012], [4.094, 4.202, 19.386], [5.074, 1.874, 25.303], [5.076, 3.313, 23.775], [5.08, 8.559, 23.774], [1.57, 7.12, 25.302], [6.827, 9.971, 23.292], [10.322, 5.974, 24.878], [5.104, 2.411, 19.968], [1.688, 3.59, 21.464], [1.577, 3.311, 23.773], [3.324, 5.973, 24.88], [3.76, 9.34, 19.65], [8.575, 1.874, 25.302], [6.828, 4.719, 23.293], [8.524, 2.338, 20.022], [5.055, 6.201, 21.428], [6.771, 10.28, 21.211], [5.245, 7.661, 17.76], [2.045, 10.352, 17.238], [0.175, 0.166, 13.281], [4.617, 0.318, 13.85], [8.408, 3.966, 14.725], [5.593, 4.88, 17.726], [3.282, 6.719, 19.722], [10.243, 3.566, 19.682], [7.624, 5.855, 16.462], [6.621, 0.033, 17.176], [8.257, 2.203, 17.933], [5.201, 0.802, 21.54], [9.493, 2.586, 13.611], [10.266, 4.574, 15.864], [0.861, 6.016, 16.137], [5.59, 0.235, 12.258], [1.504, 6.142, 17.747], [4.544, 9.164, 14.602], [5.473, 2.509, 17.841], [6.736, 3.664, 16.09], [8.357, 7.413, 16.134], [8.524, 6.116, 21.439], [3.112, 1.008, 13.556], [7.169, 8.504, 15.419], [10.081, 1.061, 19.789], [5.436, 1.257, 15.065], [6.854, 9.146, 19.803], [6.967, 1.778, 16.82], [10.09, 1.808, 11.308], [6.783, 1.166, 19.842]]}, "run_times": ["melt and quench of 2 cells with the learned potential PET-MAD, 64 runs (175 atoms): 2,319 to 5,600 s each on 4 vCPUs (AMD EPYC, Intel Xeon).", "r²SCAN relaxation, 127 runs (175 atoms): 278 to 2,631 s each on 16 vCPUs (AMD EPYC, Intel Xeon).", "HSE06 single point, 4 runs (175 atoms): 526 to 1,227 s each on 16 vCPUs (AMD EPYC, Intel Xeon)."]}